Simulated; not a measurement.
{"formula": "NaAgS2O3·H2O", "space_group": "Pc", "property": "effective masses", "method": {"name": "r²SCAN without spin–orbit coupling or phonons, as the bare bands' conductivity masses, averaged over each edge's carriers at 300 K", "program": "The DFT code and BoltzTraP2 26.3.1", "known_error": "In our tests against HSE06 with spin–orbit coupling, r²SCAN's mean masses were 8% off for the electrons of 12 semiconductors and 13% off for the holes of nine, which were mostly too light."}, "notes": ["A carrier's mass is the harmonic mean over directions.", "The distance to the next band is the least at one k-point, among the states within 0.1 eV of the edge.", "Values are capped at 50 mₑ. A heavier mass is only rough, and the interpolation's noise can make it far too light.", "The remaining notes are on the crystal's structure and ground state.", "r²SCAN puts Cu's and Ag's filled d levels too high, so such a compound's gap is typically 0.8 to 1.5 eV too narrow, and can close."], "structure": {"cell": {"a": 7.712, "b": 9.174, "c": 7.729, "beta": 96.8}, "sites": [["Na", "2a", 0, 0.0117, 0], ["Na", "2a", 0.4916, 0.0572, 0.5101], ["Ag", "2a", 0.0295, 0.4344, 0.0439], ["Ag", "2a", 0.5363, 0.4487, 0.8248], ["H", "2a", 0.1489, 0.2062, 0.2972], ["H", "2a", 0.2853, 0.1993, 0.1678], ["H", "2a", 0.6766, 0.176, 0.821], ["H", "2a", 0.7792, 0.2215, 0.6736], ["S", "2a", 0.2005, 0.2, 0.7333], ["S", "2a", 0.2117, 0.4203, 0.7925], ["S", "2a", 0.7052, 0.2003, 0.1974], ["S", "2a", 0.7211, 0.4164, 0.1219], ["O", "2a", 0.0217, 0.1506, 0.7517], ["O", "2a", 0.1605, 0.1929, 0.1747], ["O", "2a", 0.236, 0.1812, 0.5515], ["O", "2a", 0.3302, 0.1265, 0.8559], ["O", "2a", 0.5286, 0.1737, 0.2442], ["O", "2a", 0.6605, 0.2109, 0.7011], ["O", "2a", 0.7344, 0.1113, 0.0438], ["O", "2a", 0.8394, 0.1762, 0.3438]], "relaxed_in": "r²SCAN", "starting_structure": "a calculated one from the Materials Project"}, "values": {"electron_mass_mₑ": 0.48, "electron_masses_by_direction_mₑ": {"at 15° from a": 0.36, "at 15° from the normal to the ab plane": 0.47, "along b": 0.71}, "electron_density_of_states_mass_mₑ": 0.48, "effective_density_of_conduction_states_at_300_K_per_cm3": 8.3e+18, "conduction_bottom_at": "Γ", "distance_to_the_next_conduction_band_eV": 0.23, "hole_mass_mₑ": 1.9, "hole_masses_by_direction_mₑ": {"along [101]": 0.88, "along [10−1]": 2.2, "along b": "over 50"}, "hole_density_of_states_mass_mₑ": 3.0, "effective_density_of_valence_states_at_300_K_per_cm3": 1.3e+20, "valence_top_at": "Γ", "distance_to_the_next_valence_band_eV": 0.45}, "ground_state": {"method": "r²SCAN", "program": "dft", "energy_above_hull_meV_per_atom": 47, "magnetic_order": "none"}, "notes_on_the_results": {"notes": ["Holes, whose edge lies at Γ: 0.88 mₑ along [101], 2.19 along [10−1] and 69 along b, with a harmonic mean of 1.86. Their density-of-states mass, with all bands and valleys, is 3.03 mₑ. At the edge's own wavevector, the next band lies 0.50 eV lower. Among the states within 0.1 eV of the edge, that vertical distance falls to about 0.45 eV."]}, "run_times": {"this_property": ["r²SCAN single point with band energies, 6 runs (40 atoms, 3×3×3 k-mesh): from 22 s (bands at 33 k-points) to 1.9 min (bands at 256 k-points) on 16 vCPUs (AMD EPYC), summing to 7.3 min.", "BoltzTraP2, band interpolation and Boltzmann transport (40 atoms, 4 bands, 514 irreducible k-points): 9 s on 4 vCPUs (AMD EPYC).", "Together these used 2.0 vCPU-hours."]}}